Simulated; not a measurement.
{"formula": "HfZrRhZn", "space_group": "P4mm", "property": "optical response and colour of a metal", "method": {"name": "r²SCAN", "program": "dft", "known_error": "In our tests on 21 metals, its reflectance near 633 nm missed the measured one by 4 percentage points in the median, but by 19 to 28 in copper, TiN and AuAl₂, and in an earlier test by 38 in VN."}, "notes": ["The spectrum is that of independent particles, without local fields or spin–orbit coupling. The free electrons' damping isn't calculated, but taken as 0.1 eV. The transitions between bands are smeared by 0.1 eV, and their lifetimes, which would smooth peaks and dips, are left out.", "A reflectance is a flat surface's at normal incidence, and the colour is that of its mirror reflection in daylight. They and ε are means over polarisations. The film is free-standing and has that mean ε, and the sunlight is AM1.5G. The sphere is far smaller than the wavelength, and a value for a range is a mean over photon energy. The dip is the lowest clear local minimum from 390 to 750 nm, and its place is only rough.", "The lowest plasmon is taken as the first energy at which ε₁ rises through zero with an ε₂ under 2, or under 5 if that zero is sharp. The strongest peak of energy loss can lie far higher. Over 8 eV ε₁ often grazes zero, so the plasmon can be many eV wide, and another zero could have counted. Its energy hasn't been tested against measurement."], "structure": {"cell": {"a": 3.312, "c": 6.476}, "sites": [["Hf", "1a", 0, 0, 0], ["Zr", "1a", 0, 0, 0.4896], ["Rh", "1b", 0.5, 0.5, 0.2298], ["Zn", "1b", 0.5, 0.5, 0.7502]], "relaxed_in": "r²SCAN", "starting_structure": "a calculated one from the Alexandria database"}, "values": {"unscreened_plasma_energy_of_free_electrons_eV": 4.1, "least_unscreened_plasma_energy_over_polarisations_eV": 3.62, "polarisation_of_plasmon_and_onset": "across c", "lowest_plasmon_eV": 15.67, "interband_onset_eV": null, "reflectance_percent": {"450 nm": 48, "550 nm": 54, "633 nm": 55, "650 nm": 54}, "permittivity_at_633_nm": {"ε1": -0.74, "ε2": 22}, "dip_in_reflectance": {"wavelength_nm": 390, "reflectance_percent": 39}, "interband_ε2": {"0.5 eV": 69, "0.75 eV": 44, "1 eV": 31, "1.25 eV": 31, "1.5 eV": 24, "2 eV": 21, "3 eV": 10, "5 eV": 11}, "plasmonic_quality_−ε1/ε2_at_633_nm": 0.03, "colour_CIELAB": {"L*": 79, "a*": -2, "b*": 6, "C*": 6}, "sunlight_absorbed_by_an_opaque_piece_percent": 42, "daylight_through_a_10_nm_film_percent": 24, "width_of_hyperbolic_range_eV": 0.0, "absorption_of_a_small_sphere_in_water_um2_per_um3": {"400 to 700 nm": 17, "700 to 1350 nm": 5.4}, "mean_interband_ε2_from_800_to_2500_nm": 38}, "ground_state": {"method": "r²SCAN", "program": "dft", "energy_above_hull_meV_per_atom": 81, "magnetic_order": "none"}, "notes_on_the_results": {"notes": ["The free electrons' plasma energy is 4.10 eV (4.3 across c and 3.6 along c). The plasmon is given for light polarised across c, where the crystal conducts best. That polarisation's ε₁ first rises through zero at 1.82 eV, but with an ε₂ of 18 that is too damped to count as a plasmon. The lowest zero that is sharp, or has little loss, is the plasmon at 15.67 eV.", "Up to 8 eV, the mean ε₂ of the transitions between bands has a local peak of 15 at 4.3 eV. For light polarised across c, the ε₂ of the transitions between bands is already over 1 at 0.3 eV, the lowest energy that is looked at, so no onset is given. A clear window, in which it stays under 1 just above the plasmon, is looked for only where the plasmon lies under 5 eV.", "At 633 nm, by axis, ε is 1.1 + 18i across c and −4.5 + 28i along c. Depending on the polarisation, it reflects 51% across c and 62% along c, a contrast of 11 points.", "The absorption of a small sphere of it in water has no strong, clear peak between 0.5 and 5 eV, but rises to 47 μm² per μm³ by 5 eV. The sphere's plasmon needs ε₁ near −3.5 and a small ε₂.", "From 0.76 eV to 1.31 eV, ε₁ is negative for one polarisation and positive for another, and that is the widest of several such stretches. But to count as hyperbolic it has to be larger in size than ε₂ in both, and no such range is 0.05 eV wide. Within that stretch it comes nearest at 1.08 eV, where ε is −9.1 + 30i across c and 9.3 + 36i along c."]}, "run_times": {"this_property": ["r²SCAN single point with independent-particle optics (4 atoms, 810 k-points, 405-point k-mesh for the optics, 72 bands, k·p interpolation between the k-points): 40 s on 4 vCPUs (AMD EPYC)."]}}